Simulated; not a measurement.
{"formula": "Rb4InBr5", "space_group": "I4", "property": "spin–orbit splittings at the band edges", "method": {"name": "r²SCAN with spin–orbit coupling", "program": "dft", "known_error": "In our tests on 11 semiconductors with no atom heavier than tellurium, r²SCAN's split-off energies were typically 5% under the measured ones (in Carrier and Wei, arXiv:cond-mat/0403409), while its gaps are usually too narrow, and its spin splittings have had only one test against measurement (Sakano et al., arXiv:1205.3005)."}, "notes": ["The bands, and so the gap, were made self-consistent with spin–orbit coupling, with no atom moved.", "Coordinates of k are in the reciprocal axes of the conventional cell.", "The remaining notes are on the crystal's structure and ground state.", "The gap of a halide in r²SCAN+rVV10 is typically 25 to 35% too narrow, by our tests."], "structure": {"cell": {"a": 10.68, "c": 6.83}, "sites": [["Rb", "8c", 0.0985, 0.2966, 0], ["In", "2a", 0, 0, 0.5304], ["Br", "2a", 0, 0, 0.1018], ["Br", "8c", 0.0969, 0.2956, 0.4995]], "relaxed_in": "r²SCAN+rVV10", "starting_structure": "a calculated one from the Alexandria database"}, "values": {"r²SCAN_gap_without_the_coupling_eV": 3.5, "r²SCAN_gap_with_the_coupling_eV": 3.45, "valence_top_at": "zone-boundary point k = (0.5, 0.5, 0.5)", "conduction_bottom_at": "near k = (0.27, 0.02, 0.5)", "valence_spin_splitting_meV": 0, "conduction_spin_splitting_meV": 9, "conduction_spin_splitting_coefficient_α_eV_Å": 0.05}, "ground_state": {"method": "r²SCAN+rVV10", "program": "dft", "energy_above_hull_meV_per_atom": 21, "magnetic_order": "none"}, "notes_on_the_results": {"notes": ["Without the coupling, neither edge is a threefold level that lies clear of the other bands, so no split-off energy is given.", "Spins at the valence edge: the band's two branches lie within 1 meV of each other. The edge is a valley away from the k-points at which time reversal makes them meet, so it has no linear coefficient.", "Spins at the conduction edge: the band's two branches lie 9.4 meV apart. The edge lies 0.135 Å⁻¹ from the zone-boundary point k = (0.5, 0, 0.5), where time reversal makes them meet, and 4.5 meV lower than the band there. Near that point they part by 2αk, with a linear coefficient α of 0.05 eV Å roughly along [1 0 0], under 0.05 roughly along [0 1 2], and next to nothing at right angles to both. The spins mix Rashba's pattern with Dresselhaus's. Their component along any one axis makes up at most 63% of their squared length, with each direction of k weighted by its splitting squared. The points that are equivalent to it, or nearly, have other axes, and over them all the share is 50%. Rashba's pattern makes up 17% of the spins' squared length, with the same weights."]}, "run_times": {"this_property": ["r²SCAN single point, 2 runs (10 atoms): 9 s (32 k-points) and 21 s (96 k-points) on 4 vCPUs (Intel Xeon).", "r²SCAN single point with band energies, 2 runs (10 atoms, 32 k-points): 28 s (bands at 37 k-points) and 37 s (bands at 43 k-points) on 4 vCPUs (Intel Xeon).", "r²SCAN+SOC single point with band energies (10 atoms, 32 k-points, with a search for the band edges over many further k-points): 37 s on 16 vCPUs (AMD EPYC).", "Together these used 16 vCPU-minutes."]}}